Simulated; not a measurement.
{"formula": "BaAu2AsSe4", "space_group": "I222", "property": "Bader charges", "method": {"name": "r²SCAN+rVV10, with Bader's analysis of the density", "program": "our DFT code", "known_error": "In our tests on over 100 crystals, our DFT code's and VASP's mean charges of an element differed by 0.01 e in the median, and by about 0.3 e at most, in perchlorates, where our DFT code's match a calculation with all the electrons."}, "notes": ["A Bader charge is not an oxidation state: in a salt it's usually smaller, and in an alloy it also counts how the atoms share the space.", "Our own script averages the atoms' charges, and gives any maximum of the density on a bond between two like atoms of a non-metal or metalloid to those atoms.", "Electrons between the atoms, as in an electride, count as an atom's unless the density has a maximum there.", "The values leave out spin–orbit coupling."], "structure": {"cell": {"a": 6.583, "b": 7.983, "c": 8.393}, "sites": [["Ba", "2a", 0, 0, 0], ["Au", "4j", 0, 0.5, 0.1759], ["As", "2c", 0, 0, 0.5], ["Se", "8k", 0.2035, 0.1861, 0.3241]], "relaxed_in": "r²SCAN+rVV10", "starting_structure": "a calculated one from the Alexandria database"}, "values": {"mean_charges_e": {"Ba": 1.51, "Au": -0.05, "As": 0.59, "Se": -0.5}, "mean_basin_volumes_Å3": {"Ba": 28.5, "Au": 26.8, "As": 19.0, "Se": 29.9}}, "ground_state": {"method": "r²SCAN+rVV10", "program": "our DFT code", "energy_above_hull_meV_per_atom": 120, "magnetic_order": "none"}, "run_times": {"this_property": ["Our DFT code, r²SCAN+rVV10 single point with Bader charges (8 atoms, 384 k-points): 54 s on 4 vCPUs (AMD EPYC)."]}}